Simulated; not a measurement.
{"formula": "HfZr2Sn", "space_group": "P4/mmm", "property": "Mössbauer parameters", "of": {"nucleus": "119Sn"}, "method": {"name": "r²SCAN", "program": "dft", "known_error": "In our tests its isomer shifts missed 27 measured ones by 0.12 mm/s on average, and its splittings were typically a quarter off, and too large for tin(II)."}, "notes": ["The parameters are for atoms at rest. Velocities are for the γ ray of 23.87 keV. The splitting has the sign of eQVzz, for the excited level's tabulated quadrupole moment Q of −132 mb (Stone, IAEA, INDC(NDS)-0833, 2021).", "The isomer shift is against CaSnO₃ or SnO₂, from the density at the nucleus by a straight line that is fitted to the measured shifts of 27 sites. How well it ranks similar crystals hasn't been tested.", "Spin–orbit coupling is left out, which can move the gradients at and beside Hf and Sn. In our tests it moved some heavy elements' by next to nothing, and Bi's in Bi₂Se₃ by over half."], "structure": {"cell": {"a": 4.422, "c": 4.508}, "sites": [["Hf", "1a", 0, 0, 0], ["Zr", "2e", 0, 0.5, 0.5], ["Sn", "1c", 0.5, 0.5, 0]], "relaxed_in": "r²SCAN", "starting_structure": "a calculated one from the Alexandria database"}, "values": {"sites": {"Sn": {"isomer_shift_mm_per_s": 1.43, "quadrupole_splitting_mm_per_s": 0.14, "Vzz_1e21_V_per_m2": -1.66, "asymmetry": 0, "Vzz_axis": "along c"}}}, "ground_state": {"method": "r²SCAN", "program": "dft", "energy_above_hull_meV_per_atom": 79, "magnetic_order": "none"}, "notes_on_the_results": {"notes": ["By Löwdin's projections, Sn's valence shell holds 1.27 s and 3.22 p electrons, of which the p orbital along the axis of Vzz holds 1.09 electrons, and the two across it 1.07 each on average. These counts move charge from anions to cations, so they compare only between sites with like neighbours, and to about 0.03 electron. In our tests an imbalance of under 0.2 electron followed the gradient poorly. In a few test crystals an s electron was worth about +3.6 mm/s of shift, and a p electron −0.4."]}, "run_times": {"this_property": ["r²SCAN single point with electric field gradients (4 atoms, 11,016 k-points): 21 s on 16 vCPUs (AMD EPYC).", "r²SCAN single point with electric field gradients (4 atoms, 4,394 k-points): 25 s on 4 vCPUs (AMD EPYC).", "r²SCAN single point (4 atoms, 2,420 k-points): 30 s on 4 vCPUs (AMD EPYC).", "Together these used 9.3 vCPU-minutes."]}}